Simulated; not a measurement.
{"formula": "TiZnAl", "space_group": "Imma", "property": "phonon-limited electrical resistivity", "method": {"name": "An attempt at harmonic phonons and their coupling to each spin's electrons by linear response in PBEsol, without spin–orbit coupling", "program": "dft", "known_error": "It leaves out magnons and disorder of the spins, and in our tests it gave 0.24 to 0.79 times the measured resistivities of seven magnets that are ordered at 300 K, and Fe's current a polarisation of 21%, against 77% measured in a film (arXiv:2412.20531)."}, "notes": ["It's in PBEsol since we don't run r²SCAN's linear response on magnets.", "The remaining notes are on the crystal's structure and ground state.", "r²SCAN can give a metal moments that are too large, or that the real one lacks, and can choose the wrong order."], "caution": "The crystal's structure or ground state is in some doubt; see the notes after the results.", "structure": {"cell": {"a": 4.969, "b": 5.154, "c": 7.13}, "sites": [["Ti", "4e", 0, 0.25, 0.6301], ["Zn", "4c", 0.25, 0.25, 0.25], ["Al", "4a", 0, 0, 0]], "relaxed_in": "r²SCAN", "starting_structure": "a guess, made by putting other elements into another crystal's structure, and relaxing or resizing it with learned potentials"}, "values": {"resistivity_300K_microohm_cm": null}, "ground_state": {"method": "r²SCAN", "program": "dft", "energy_above_hull_meV_per_atom": 18, "magnetic_order": "antiferromagnetic", "kind_of_order_is_decided_in_this_method": false}, "notes_on_the_results": {"notes": ["No value is given. PBEsol loses its moments, so the response would be of another state than the ground state's. Either state may be the real one.", "The remaining notes are on the crystal's structure and ground state.", "The magnetic order is undecided, since the lowest states are too close to rank with confidence.", "In its magnetic order, a distortion strains the crystal by up to 0.5% and shifts atoms by up to 0.02 Å, which is averaged out in the structure that is given."]}, "run_times": {"this_property": ["PBEsol single point (12 atoms, 64 k-points, spin-polarised): 12 s on 4 vCPUs (Intel Xeon).", "PBEsol single point, 2 runs (12 atoms, 500 k-points): 9 s and 23 s (spin-polarised) on 16 vCPUs (Intel Xeon).", "PBEsol relaxation (12 atoms, 240 k-points, spin-polarised, 6 steps): 32 s on 16 vCPUs (Intel Xeon).", "Together these used 18 vCPU-minutes."]}}